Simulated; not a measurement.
{"formula": "CaFeSn3", "space_group": "I4mm", "property": "magnetic ground state among collinear orders", "method": {"name": "r²SCAN", "program": "dft", "known_error": "On metals of V to Ni other than oxides and halides in our tests, it told rightly whether a magnet has a net moment or is an antiferromagnet in 82 of 96, made strong magnets' net moments 14% too large on average, and gave moments to 13 of 22 that have no magnetic order. Its competing phases and elements may have used any of our builds. Put on one zero, their energies agreed within 0.13 meV per atom in nine of ten, but about one magnetic run in fifty ended in another state."}, "notes": ["The moments are spins alone, and a site's is that within a sphere whose radius is about 0.4 of its atom's shortest bond.", "A label such as Sn1 counts that element's sites, in the structure's order.", "The values with spin–orbit coupling rest on a further run, with no atom moved and the spins started along c. All the others leave it out.", "Moments that are too large can reverse the polarisation's sign, as they do in iron.", "r²SCAN puts the magnetic metals Cr, Fe and Co too low in energy beside many of their compounds, so one that has been made can seem unstable, most of all where that element is among its competing phases. r²SCAN puts grey tin, the reference for Sn, about 0.1 eV per atom too far below white tin, the metal (against the real difference in Mehl et al., arXiv:2010.07168). So a metal's formation energy can be about 0.1 eV too high for each Sn atom, as our fit to measured intermetallics also finds, with a wide scatter. That changes its energy above the hull only where elemental Sn is a competing phase.", "In our tests r²SCAN made most magnetic metals' net moments too large, a few by over half. A weak moment can be several times too large, and even a large one may not be real."], "caution": "Some of these results are doubtful; see the notes after them.", "values": {"magnetic_order": "ferromagnetic", "kind_of_order_is_decided_in_this_method": true, "net_moment_μB_per_formula_unit": 1.79, "magnetisation_T": 0.17, "site_moments_μB": {"Ca": -0.06, "Fe": 2.21, "Sn1": -0.06, "Sn2": -0.03}, "spin_polarisation_at_fermi_level_percent": -33, "with_spin_orbit": {"sizes_of_spin_moments_μB": {"Fe": 2.22}, "net_spin_moment_μB_per_formula_unit": 1.8}, "without_it_on_the_same_k_points": {"sizes_of_spin_moments_μB": {"Fe": 2.21}, "net_spin_moment_μB_per_formula_unit": 1.78}, "list_of_orders": [{"order": "parallel spins", "energy_meV_per_magnetic_atom": 0}, {"order": "spins opposed in 1/4 of the Fe–Fe pairs at 4.78 Å and 1/4 at 6.39 Å", "energy_meV_per_magnetic_atom": 37}, {"order": "spins opposed in half of the Fe–Fe pairs at 4.78 Å and half at 6.39 Å", "energy_meV_per_magnetic_atom": 67}, {"order": "spins opposed in none of the Fe–Fe pairs at 4.78 Å and all at 6.39 Å", "energy_meV_per_magnetic_atom": 109}, {"order": "spins opposed in all of the Fe–Fe pairs at 4.78 Å and half at 6.39 Å", "energy_meV_per_magnetic_atom": 116}]}, "structure": {"cell": {"a": 4.782, "c": 10.851}, "sites": [["Ca", "2a", 0, 0, 0], ["Fe", "2a", 0, 0, 0.3224], ["Sn", "2a", 0, 0, 0.551], ["Sn", "4b", 0, 0.5, 0.2417]], "relaxed_in": "r²SCAN", "starting_structure": "a guess, made by putting other elements into a known structure and scaling its cell"}, "ground_state": {"method": "r²SCAN", "program": "dft", "energy_above_hull_meV_per_atom": 213}, "notes_on_the_results": {"notes": ["By their coarse meshes of k-points, the list's energies can be several meV off.", "The polarisation is averaged over about 0.1 eV, and is negative since it favours the minority spin.", "This is the lowest state found from ten collinear starts. The list's distances and energies, per Fe, are from rougher runs with fewer k-points, on the structure relaxed from parallel spins. With the two compared states relaxed and with the full k-points, the best other state of short period (spins opposed in half of the pairs at 4.78 Å and half at 6.39 Å) lies 50 meV per Fe higher. An order that turns over less often, as with two layers up and two down, or unevenly, as with one spin in four, lies closer to parallel spins, at +22 meV per Fe with the full k-points, but isn't counted as the best other state. The list leaves out the state without moments, which lies at +455."]}}